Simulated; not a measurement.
{"formula": "Ba2BiFeO6", "space_group": "Fm-3m", "property": "Bader charges", "method": {"name": "r²SCAN+U (U = 2.5 eV on Fe), with Bader's analysis of the density", "program": "our DFT code", "known_error": "In our tests on over 100 crystals, our DFT code's and VASP's mean charges of an element differed by 0.01 e in the median, and by about 0.3 e at most, in perchlorates, where our DFT code's match a calculation with all the electrons."}, "notes": ["A Bader charge is not an oxidation state: in a salt it's usually smaller, and in an alloy it also counts how the atoms share the space.", "Our own script averages the atoms' charges, and gives any maximum of the density on a bond between two like atoms of a non-metal or metalloid to those atoms.", "The values leave out spin–orbit coupling.", "The remaining notes are on the crystal's structure and ground state.", "In our tests on oxides, the gap in r²SCAN with a U missed measured ones by 0.5 eV on average, and was about as often too wide as too narrow.", "r²SCAN+U can choose the wrong magnetic order, or give one to a crystal that really has none."], "caution": "The crystal's structure or ground state is in some doubt; see the notes after the results.", "structure": {"cell": {"a": 8.266}, "sites": [["Ba", "8c", 0.25, 0.25, 0.25], ["Bi", "4a", 0, 0, 0], ["Fe", "4b", 0.5, 0.5, 0.5], ["O", "24e", 0.2554, 0, 0]], "relaxed_in": "r²SCAN+U (U = 2.5 eV on Fe)", "starting_structure": "a calculated one from the Alexandria database"}, "values": {"mean_charges_e": {"Ba": 1.59, "Bi": 2.53, "Fe": 1.95, "O": -1.28}, "mean_basin_volumes_Å3": {"Ba": 21.7, "Bi": 12.1, "Fe": 7.5, "O": 13.0}}, "ground_state": {"method": "r²SCAN+U", "program": "our DFT code", "energy_above_hull_meV_per_atom": 0, "magnetic_order": "antiferromagnetic"}, "notes_on_the_results": {"notes": ["The remaining notes are on the crystal's structure and ground state.", "In its magnetic order, a distortion strains the crystal by up to 0.2%, which is averaged out in the structure that is given."]}, "run_times": {"this_property": ["Our DFT code, r²SCAN+U single point with Bader charges (20 atoms, 150 k-points, spin-polarised): 20 s on 16 vCPUs (AMD EPYC)."]}}